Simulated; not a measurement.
{"formula": "K3BrF2", "space_group": "Immm", "property": "orbital make-up of the electronic states", "method": {"name": "r²SCAN+rVV10, with Löwdin's projections of the states", "program": "our DFT code", "known_error": "In our tests on 61 crystals, our DFT code and VASP agreed within 0.05 eV on a centre and 1 point on a share nine times in ten, but another choice of orbitals often changes a share by 10 to 60% of itself, and typically moves a centre by 0.1 eV, or by 0.3 for an early metal's d and 0.7 for a metal's p."}, "notes": ["Our DFT code projects the states on free atoms' orbitals, made orthogonal by Löwdin's method, and our own script averages over energy, so counts and shares are approximate.", "A shell's centre is the mean energy of the middle 80% of its filled states, over all its element's atoms, and its marks are the means around their 10% and 90% points. Its count includes its share of the bonds, so a formally empty shell has one too.", "What a shell has below the lowest energy that is counted, as in the 2s bands of N, O and F, is left out, so its count can be short.", "Energies are from the valence-band top, and states are counted down to −12 eV, or −17 for K 3p. A shell may have gaps between its marks, so its centre is a mean and needn't be a level. Weight in a distant band can pull a mark far out, and the centre too.", "The shares of the highest filled and the lowest empty state are means over any states that are degenerate with them. Those within 0.3 eV can differ, since a flatter band nearby can outweigh that state.", "These states are calculated without spin–orbit coupling, which would split Br 4p.", "The remaining notes are on the crystal's structure and ground state.", "The gap of a halide in r²SCAN+rVV10 is typically 25 to 35% too narrow, by our tests."], "caution": "Some of these results are doubtful; see the notes after them.", "structure": {"cell": {"a": 4.262, "b": 5.201, "c": 13.304}, "sites": [["K", "2a", 0, 0, 0], ["K", "4j", 0.5, 0, 0.2976], ["Br", "2c", 0.5, 0.5, 0], ["F", "4i", 0, 0, 0.1902]], "relaxed_in": "r²SCAN+rVV10", "starting_structure": "a calculated one from the Alexandria database"}, "values": {"filled_shells": {"K 3p": {"electrons_per_atom": 6.0, "centre_eV": -10.84, "lower_mark_eV": -11.2, "upper_mark_eV": -10.6}, "Br 4p": {"electrons_per_atom": 5.8, "centre_eV": -0.5, "lower_mark_eV": -1.0, "upper_mark_eV": -0.3}, "F 2p": {"electrons_per_atom": 5.9, "centre_eV": -1.21, "lower_mark_eV": -1.5, "upper_mark_eV": -1.0}}, "shares_within_0.3_eV_of_the_valence_band_top_percent": {"Br 4p": 97, "F 2p": 1, "the rest": 2}, "shares_within_0.3_eV_of_the_conduction_band_bottom_percent": {"Br 4p": 1, "F 2p": 1, "the rest": 98}, "shares_of_the_highest_filled_state_percent": {"Br 4p": 97, "F 2p": 2, "the rest": 1}, "shares_of_the_lowest_empty_state_percent": {"the rest": 100}}, "ground_state": {"method": "r²SCAN+rVV10", "program": "our DFT code", "energy_above_hull_meV_per_atom": 27, "magnetic_order": "none"}, "notes_on_the_results": {"notes": ["The highest energy at which K 3p holds most of the states is −10.48 eV, and the next band begins 8.85 eV above that.", "The rest of the states lies in shells that aren't named, such as most elements' outer s, or in no orbital, as between the atoms. At the conduction-band bottom it is so large that the named shells are a poor description. Most metals' empty p shells aren't projected on, so their neighbours' counts and shares take in part of that weight."]}, "run_times": {"this_property": ["Our DFT code, r²SCAN+rVV10 single point with density of states (6 atoms, 6×6×6 k-mesh, 14×14×14 k-mesh for the density of states): 23 s on 16 vCPUs (Intel Xeon)."]}}